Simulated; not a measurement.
{"material": "amorphous Zr₅₁Ba₂₈Ti₂₁ oxide", "nominal_atomic_percent": {"Ba": 10.29, "O": 63.24, "Ti": 7.72, "Zr": 18.75}, "how_its_cells_were_made": "The learned potential PET-MAD-S 1.6 cooled 6 melts of about 101 atoms (starting temperature 4000 to 4500 K) at 87 to 99 K/ps, with its pressure corrected to DFT's, to 45% of their starting temperature, and then to 300 K in a few ps. VASP, in r²SCAN+rVV10 without spin, then relaxed each glass's atoms and volume at 0 K. Springs kept the hot anions from pairing. So fast a quench leaves more disorder than a real glass has, and the composition may really crystallise or unmix.", "cell": "Number 1 of 6. One cell's values scatter about the glass's.", "atoms_in_the_cell": {"Ba": 10, "O": 64, "Ti": 8, "Zr": 19}, "structure": {"method": "A learned potential's quench, last relaxed in r²SCAN+rVV10 by our DFT code.", "cubic_cell_side_angstrom": 11.358, "positions_angstrom": {"Ba": [[10.81, 3.37, 4.58], [6.63, 8.57, 4.16], [5.02, 7.31, 7.69], [8.33, 8.73, 7.7], [4.98, 10.78, 9.04], [5.04, 0.08, 5.45], [7.82, 4.4, 9.75], [8.92, 0.39, 10.12], [7.25, 2.52, 2.23], [2.49, 7.79, 10.45]], "O": [[11.2, 8.49, 10.87], [10.36, 7.41, 6.61], [2.46, 1.35, 4.15], [1.08, 5.87, 0.26], [10.16, 2.16, 2.32], [0.94, 2.36, 0.33], [7.08, 6.73, 6.3], [5.05, 5.09, 4.73], [2.05, 10.04, 0.25], [3.35, 9.86, 3.93], [5.22, 3.36, 9.88], [3.37, 3.47, 0.41], [10.52, 9.59, 3.0], [9.08, 2.46, 8.4], [6.84, 6.0, 3.14], [10.73, 4.48, 7.18], [1.74, 6.23, 6.8], [8.86, 7.51, 3.91], [4.4, 3.39, 2.89], [8.55, 4.41, 3.98], [11.03, 6.11, 3.94], [1.85, 10.48, 9.08], [8.25, 0.06, 1.72], [1.38, 3.99, 2.52], [7.17, 9.59, 10.32], [8.84, 9.73, 5.26], [3.35, 1.39, 9.87], [0.09, 1.03, 9.35], [2.72, 5.98, 3.61], [6.64, 1.02, 7.83], [7.12, 3.67, 6.65], [9.83, 11.07, 7.6], [8.78, 7.14, 9.74], [2.03, 3.66, 5.47], [1.74, 3.38, 8.81], [2.24, 11.27, 6.27], [10.38, 4.73, 1.58], [0.25, 6.44, 9.19], [5.4, 10.95, 2.61], [8.48, 1.28, 5.53], [3.76, 2.02, 6.94], [4.66, 9.69, 0.34], [1.99, 7.98, 1.92], [10.97, 11.15, 0.54], [8.5, 6.24, 0.65], [4.61, 7.64, 2.9], [5.76, 9.57, 6.92], [5.97, 0.99, 11.34], [4.26, 4.87, 7.22], [5.85, 6.47, 10.23], [8.82, 2.73, 0.1], [7.18, 8.62, 1.48], [10.72, 7.27, 1.67], [3.26, 5.16, 9.77], [0.54, 1.75, 6.83], [10.88, 0.51, 4.35], [3.31, 0.97, 1.12], [5.94, 4.51, 0.98], [3.85, 6.07, 0.91], [0.01, 9.98, 5.97], [1.39, 10.84, 2.47], [10.88, 4.01, 10.26], [1.23, 8.45, 4.36], [3.73, 7.44, 5.51]], "Ti": [[3.1, 7.93, 3.9], [4.45, 2.01, 11.14], [2.25, 1.91, 5.93], [0.08, 6.17, 7.43], [10.45, 3.13, 0.76], [4.75, 5.12, 11.09], [7.83, 2.06, 7.07], [9.71, 11.18, 5.73]], "Zr": [[10.46, 6.66, 10.98], [4.92, 5.55, 2.66], [7.01, 5.14, 5.21], [0.66, 11.13, 7.67], [0.39, 9.13, 1.38], [11.09, 2.95, 8.44], [6.49, 10.44, 1.0], [1.37, 10.56, 4.47], [1.45, 0.42, 10.81], [10.56, 8.14, 4.73], [2.74, 2.58, 2.42], [9.0, 6.0, 2.67], [10.15, 0.15, 2.36], [7.29, 7.65, 11.09], [3.12, 5.37, 5.58], [3.77, 3.47, 8.44], [0.99, 6.01, 2.39], [3.47, 10.36, 1.84], [1.66, 4.18, 10.74]]}}, "density": {"method": "The volume that VASP's r²SCAN+rVV10 gave after the learned potential's quench.", "known_error": "It was 4% from the measured density (root mean square) in 45 oxide glasses and dense films.", "g_per_cm3": 5.11}, "thermal_conductivity": {"method": "Calculated by the harmonic theory of Allen and Feldman, in r²SCAN+rVV10 without spin, by our plane-wave PAW DFT code. That relaxed the cell's atoms again at its volume, to 0.003 eV/Å, and found its force constants by perturbation theory, at 500 eV and Γ. They were interpolated to 4×4×4 wavevectors, with the long-ranged forces of the Born charges. A mode's diffusivity sums its couplings to the others by the heat flux, and we gave that sum's delta function a Gaussian's standard deviation of 1 meV, which is four spacings of the lower half of the modes. The modes have Bose–Einstein statistics, and the structure is frozen at every temperature. Anharmonicity, the long free paths of sound waves, any electrons' heat and a film's interfaces are left out.", "known_error": "It usually reads low, and it failed its check on films. For about 55 bulk oxide glasses at room temperature, it gave a median 0.8 of the measured value, and 0.65 to 1.1 for eight in ten. About a quarter of those were measured as diffusivities, which we multiplied by our own heat capacities. For 19 oxide and nitride films the median was 0.8 too, but that range was 0.5 to 1.6, and it predicted the changes between one laboratory's films no better than assuming none. In–Zn and In–Ga–Zn oxides read 0.45 to 0.75, and no oxide of Hf or Zr could be checked. Other temperatures are nearly unchecked, and the cold values can be much lower still, as Si₃N₄'s was at 100 K.", "at_300_k_w_per_m_k": 0.728, "along_x_y_and_z_at_300_k_w_per_m_k": [0.691, 0.731, 0.762], "by_temperature_w_per_m_k": {"100 K": 0.377, "150 K": 0.512, "200 K": 0.61, "250 K": 0.679, "300 K": 0.728, "400 K": 0.789, "500 K": 0.823, "600 K": 0.843}}, "dielectric_response": {"method": "Perturbation theory in r²SCAN+rVV10 by our DFT code, on a shifted 2×2×2 mesh, with the ions' part from the harmonic modes at Γ. One soft mode can dominate that part in a cell.", "known_error": "These weren't themselves checked against measurements. In 356 oxide cells both constants were a median 2% above those of a method in VASP, whose static constant erred by about 25% against measured oxides. That one was 1.6 to 1.8 times too high for five of nine films with much La or Zr, and only 0.4 to 0.6 of the four highest measured constants, those of Nb₂O₅, SrTa₂O₆, LaLuO₃ and a bismuth borate.", "electronic_dielectric_constant": 4.21, "static_dielectric_constant": 18.2, "mean_born_charges_e": {"Ba": 2.86, "O": -2.44, "Ti": 4.27, "Zr": 4.91}}, "run_times": ["r²SCAN+rVV10 relaxation, perturbation theory with a field and Allen–Feldman sums in our DFT code (101 atoms): 965 s on 16 vCPUs (AMD EPYC)."]}